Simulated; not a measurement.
{"formula": "BiI3", "space_group": "R-3", "property": "an insulator's optical gap, which is its quasiparticle gap less the exciton's binding", "method": {"name": "G₀W₀ with the Bethe–Salpeter equation, starting from the crystal as relaxed in r²SCAN+rVV10", "program": "dft", "as_run": ["Optical gap by G₀W₀ and the Bethe–Salpeter equation, in the DFT code, from r²SCAN's states on its structure from r²SCAN+rVV10. Spin–orbit coupling, phonons and the ions' screening are left out."], "by_quantity": ["optical gap: G₀W₀ and the Bethe–Salpeter equation, for the lowest exciton, which may be dark or indirect"], "in_general": "The lowest singlet exciton's binding energy is taken off G₀W₀'s gap from r²SCAN, which copper can make 1 eV too low. Spin–orbit coupling, phonons and the ions' screening are left out. The result missed 45 measured optical gaps above 3 eV by 0.4 eV on average, against HSE06's 0.8. It was 0.3 eV too high in d⁰ and f⁰ oxides under 5 eV, probably partly because our basis is incomplete, and averaged 0.3 too low above 5 eV. The DFT code calculates the quasiparticle levels and solves the equation. Our own scripts extrapolate both in k-points and basis, subtract the binding from the gap, and use the Wannier–Mott formula for an exciton that is too wide.", "caveats": ["No parameter was fitted to measurement, but r²SCAN is G₀W₀'s usual start here because it came nearest to measured gaps in tests, which may have included this crystal."]}, "notes": ["Optical gap by G₀W₀ and the Bethe–Salpeter equation, in the DFT code, from r²SCAN's states on its structure from r²SCAN+rVV10. Spin–orbit coupling, phonons and the ions' screening are left out."], "caution": "Some of these results are doubtful; see the notes after them.", "values": {"optical_gap_by_G₀W₀_and_the_Bethe–Salpeter_equation_in_eV": 3.33, "energy_of_the_lowest_direct_exciton_by_G₀W₀_and_the_Bethe–Salpeter_equation_in_eV": 3.34, "excess_of_the_least_direct_gap_over_the_band_gap_by_G₀W₀_before_the_exciton_in_eV": 0, "binding_energy_of_the_exciton_that_the_optical_gap_counts_in_eV": 0.23, "band_gap_by_G₀W₀_before_the_exciton_in_eV": 3.56, "is_found_to_have_a_dark_or_weak_lowest_exciton_with_no_bright_line_within_0.4_eV_(counted_as_no_if_its_brightness_isn't_calculated)": false}, "structure": {"cell": {"a": 7.55, "c": 20.871}, "sites": [["Bi", "6c", 0, 0, 0.1666], ["I", "18f", 0.0033, 0.3353, 0.9198]], "relaxed_in": "r²SCAN+rVV10", "starting_structure": "a measured one from the Crystallography Open Database"}, "notes_on_the_results": {"notes": ["Band gap by G₀W₀: 3.56 eV, direct, at a point near k = (0, 0, 1). Other k-points, in another valley or along a flat band, lie so near an edge in energy that whether the gap is direct is too close to tell. Taken at face value, the conduction band is 0.08 eV higher at Γ than at a point near k = (0, 0, 1). Here k is in the reciprocal axes of the conventional cell.", "On r²SCAN's bands, all moved by one shift, the equation binds the lowest singlet exciton by 0.27 eV below the least direct gap, with an electronic permittivity of 5.42 in the random-phase approximation, after numerical corrections to the 0.28 and 0.27 eV that meshes of 32 and 64 k-points give. On G₀W₀'s own levels, by a run on a coarse mesh, that becomes 0.23 eV.", "Whether the lowest singlet is bright is not settled, since a finer mesh or more bands may change the order of the lowest levels.", "Optical gap: 3.33 eV, with a numerical error of about 0.06 eV.", "Spin–orbit coupling narrows r²SCAN's gap by 1.23 eV, which isn't included."], "on_the_method": {"uncertainty_of_the_calculation": {"optical gap": "0.06 eV"}}}, "run_times": {"this_calculation": ["G₀W₀@r²SCAN quasiparticle energies with their ground state, 4 runs (8 atoms): from 7 s (1 k-point, 846 bands, 100 eV screening cutoff) to 23 s (2×2×2 k-mesh, 846 bands, 100 eV screening cutoff) on 4 vCPUs (AMD EPYC), summing to 61 s.", "G₀W₀@r²SCAN quasiparticle energies with their ground state, 2 runs (8 atoms): 10 s (16 k-points, 846 bands, 100 eV screening cutoff) and 40 s (1 k-point, 3,343 bands, 260 eV screening cutoff) on 16 vCPUs.", "r²SCAN+rVV10 single point with band energies (8 atoms, 3×3×3 k-mesh, bands at 2 k-points): 6 s on 4 vCPUs (AMD EPYC).", "r²SCAN single point, 2 runs (8 atoms): 5 s (3×3×3 k-mesh) and 10 s (5×5×5 k-mesh) on 4 vCPUs (AMD EPYC).", "r²SCAN single point with band energies, 6 runs (8 atoms): from 5 s (3×3×3 k-mesh, bands at 4 k-points) to 12 s (3×3×3 k-mesh, bands at 52 k-points) on 4 vCPUs (AMD EPYC), summing to 52 s.", "r²SCAN single point with band energies (8 atoms, 5×5×5 k-mesh, bands at 53 k-points): 5 s on 16 vCPUs (AMD EPYC).", "r²SCAN DFPT permittivity and Born charges with their ground state (8 atoms, 4×4×4 k-mesh, 6×6×6 k-mesh for the field's response in a reduced basis): 3.0 min on 16 vCPUs (AMD EPYC).", "BSE@r²SCAN singlet and triplet excitons with their ground state and RPA screening, 5 runs (8 atoms): from 11 s (16 k-points, 12 valence and 6 conduction bands, 276 empty bands in the screening, 50 eV screening cutoff) to 1.9 min (4×4×4 k-mesh, 12 valence and 6 conduction bands, 276 empty bands in the screening, 50 eV screening cutoff) on 16 vCPUs, summing to 5.2 min.", "BSE@G₀W₀@r²SCAN singlet exciton with its quasiparticle energies and ground state (8 atoms, 32 k-points, 12 valence and 6 conduction bands, 780 empty bands in the screening, 100 eV screening cutoff): 7.5 min on 16 vCPUs (AMD EPYC).", "r²SCAN+SOC single point with band energies (8 atoms, 3×3×3 k-mesh, with a search for the band edges over many further k-points): 12 s on 16 vCPUs (AMD EPYC).", "Together these used 4.6 vCPU-hours."]}}